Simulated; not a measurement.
{"what": "the Si 2p and O 1s XPS lines at a defect", "defect": "a vacancy of O", "place": "3.1 Å into the amorphous SiO₂ from interface 1, 4H-SiC(11-20) under SiO₂", "stack": "SiO₂ on 4H-SiC(11-20)", "series": ["XPS lines: the O vacancy in a stack of SiO₂ on 4H-SiC(11-20), by its depth at interface 1, 4H-SiC(11-20) under SiO₂"], "model": "The clean cell has 247 atoms and is 10.7 × 10.1 Å in the plane. It repeats 15 Å of 4H-SiC and 11 Å of amorphous SiO₂, with no vacuum. In the plane the 4H-SiC has r²SCAN's lattice constant (a = 3.078 Å). The film is one small, fully bonded network of about 2.2 g/cm³, which stands in for the glass. Interface 1 has seven Si–O, four C–Si and three C–O bonds to the film. Interface 2 has seven Si–O, five C–Si and two C–O bonds to the film. The cell is one of 48 networks that were annealed by switching bonds under a model of springs, with four H atoms on chosen sorts of site. The learned potential PET-MAD relaxed the lowest, and r²SCAN chose among eight for a low energy, a clean gap, a small field in the channel and a usual density. The cell was aged until 47 anneals and pushes with PET-MAD proposed nothing that r²SCAN put 0.01 eV lower. r²SCAN then relaxed its atoms and its period. A real interface has many local structures, and this is only one.", "method": "XPS binding energies by ΔSCF in VASP 6.6.1, with plane waves to 420 eV and PAW potentials, in the screened hybrid HSE06, the meta-GGA r²SCAN and the GGA PBEsol, each self-consistent. A binding energy is the total energy with one core electron taken from one atom, less the ground state's, with the atoms held. The valence electrons relax about the hole. The hole is spherical and has no spin, and the other core electrons are frozen, so there are no multiplets, spin–orbit splittings, satellites or widths. The structures were relaxed beforehand in our DFT code's HSE06. The runs have the one k-point (¼, ¼, ¼). The electron leaves the cell, and the hole's periodic images are removed by this study's own solution of Komsa and Pasquarello's model, with the layers' calculated optical permittivities. That leaves a lone hole at its nearest interface, with the thick layer on each side going on for ever, and with any layer of under 8.5 Å between them as it is. No layer has free carriers. The defect has the lowest form that a search found near its site, from starts that were built by rule or proposed by learned potentials. It's named as it was built, and its bonds show what it became. Only a few of the added and near atoms have a hole. Most near ones were picked for a bond to an added atom or for the largest change of their potential in our DFT code, so they aren't typical. Each charge has the spin that a search for lower electronic states found in our DFT code, and keeps it with the hole. Of the charges that stayed at the defect, those given are up to three that HSE06 has lowest as the Fermi level crosses the gap of 4H-SiC, with the one at its top, and the neutral one of a bare O vacancy. None under −4 was tried, and those over +4 only for some impurities and added protons. The defect's own images are removed by that model too, with static permittivities, and its cell is lined up with the clean stack at the far atoms. The PAW files are C, H, O and Si_GW. VASP's warning from BRMIX comes once, as a charged cell's run starts from neutral atoms' densities, and is harmless there. Where mixing didn't settle, a run went on by direct minimisation, and any error from FEXCP is that first try's.", "known_errors": "Against measurements, this study's HSE06 values (r²SCAN's at metals) were off on average by 0.32 eV (28.4%) in 55 shifts of atoms at interfaces or defects (with the right sign in 50 of the 51 of 0.3 eV or more), 0.33 eV (12.1%) in 16 shifts between layers (with the right sign in 16 of the 16 of 0.3 eV or more) and 0.42 eV (42% of a typical shift of 1 eV) in 38 lines counted from another element's or from a metal's Fermi level. Our marks are 25% with nine right signs in ten for each of the first two groups, and 0.5 eV for the third. By those, the first misses. Without GeO₂'s values, whose miss led us to change Ge's PAW file, the first group was 0.29 eV (26.6%) off, and the first misses. 49 more measured values have no calculated one. A measured peak's assignment to a bonding is itself often inferred, and some were measured on another shell, as Ga's and Ge's 3d. Of the shifts in the first two groups, Si's 36 were 0.20 eV (10.8%) off; O's 12 were 0.50 eV (32.1%) off. As a test of the frozen core, HSE06's shifts between gas molecules were set against all-electron ΔSCF in PySCF: Si 2p was, on average over 5 shifts, 0.26 eV (12%) too large; O 1s was, on average over 15 shifts, 0.02 eV (1%) off. In r²SCAN, a cell of twice the area moved six shifts in three clean stacks by up to 0.04 eV (4% of a shift of 1 eV), and a 4 × 4 mesh of k-points by up to 0.01. A shift between two layers includes this model's interface dipole. Its error can only be judged from the band offsets, which have the functional's own error too. Over this study's defects the size checks average 0.02, 0.03 and 0.07 eV at charges 0, ±1 and ±2 (about 9, 3 and 6% of the initial-state changes), though far-reaching forms have none. At ±3 and ±4, where few have one, the correction for the defect's images averages 0.4 eV (25%). No higher charge has one, so those are the least sure. ", "conventions": "A shift is positive where the binding energy is higher, and counts from a layer's mean line in the clean stack: Si 2p from that of the 4H-SiC and O 1s from that of the amorphous SiO₂. A mean line is that of the layer's regular inner atoms, with their mean initial state and the mean screening of up to three of them. A shift's initial-state part is that of the core's Kohn–Sham level in the ground state, and its final-state part is the rest, which comes from how the hole is screened. Each binding energy is calculated as a difference from the same line in a gas, and put on an absolute scale by the measured Si 2p at 107.3 eV in SiH₄ (as given in Ozaki, arXiv:1607.05544, 2016) and O 1s at 539.9 eV in H₂O (as given in Huang, J. Chem. Theory Comput., 20, 7990, 2024). A shift uses no measured value. The valence edge of 4H-SiC is its bulk's, at the layer's middle in the clean stack, in each functional's own bands, and a crystal's includes spin–orbit coupling. Its distance from this cell's last filled level is our DFT code's, with r²SCAN's for PBEsol. A measurement from the Fermi level is higher by that level's height over the edge. An IAO charge is an atom's charge in our DFT code's intrinsic atomic orbitals, in HSE06, without the hole. Atoms keep their numbers in the clean stack. A depth counts from the plane that divides two layers, which an interface's own atoms can lie on either side of. Both interfaces are 4H-SiC(11-20) under SiO₂. Added atoms follow the last. A change is an atom's binding energy with the defect, less its own in the clean stack. Places in Å count from the defect's centre, with z across the layers. A size check is what a cell of twice the area, relaxed again, would add to a line's initial-state part, going by the potential at that atom in our DFT code's HSE06. The values don't include it.", "mean_lines_of_the_clean_stack": [{"line": "Si 2p", "layer": "4H-SiC", "inner_atoms": 48, "of_which_a_hole_counts_in_the_mean": 1, "shift_eV": "the zero", "Si 2p binding energy from the valence edge of 4H-SiC, eV": {"HSE06": 99.23, "r²SCAN": 99.61, "PBEsol": 99.81}, "standard_deviation_of_their_initial_state_shifts_in_PBEsol_eV": 0.04, "slope_of_the_layer's_initial_state_shifts_along_z_in_PBEsol_eV_per_nm": -0.04, "part of the line that is screening by the other layers, in the continuum model, eV": 0.04}, {"line": "Si 2p", "layer": "amorphous SiO₂", "inner_atoms": 14, "of_which_a_hole_counts_in_the_mean": 3, "shift_eV": {"HSE06": 2.46, "r²SCAN": 2.53, "PBEsol": 2.36}, "Si 2p binding energy from the valence edge of 4H-SiC, eV": {"HSE06": 101.69, "r²SCAN": 102.14, "PBEsol": 102.17}, "standard_deviation_of_their_initial_state_shifts_in_PBEsol_eV": 0.17, "slope_of_the_layer's_initial_state_shifts_along_z_in_PBEsol_eV_per_nm": -0.17, "part of the line that is screening by the other layers, in the continuum model, eV": -0.17}, {"line": "O 1s", "layer": "amorphous SiO₂", "inner_atoms": 26, "of_which_a_hole_counts_in_the_mean": 3, "shift_eV": "the zero", "O 1s binding energy from the valence edge of 4H-SiC, eV": {"HSE06": 530.8, "r²SCAN": 531.32, "PBEsol": 531.57}, "standard_deviation_of_their_initial_state_shifts_in_PBEsol_eV": 0.13, "slope_of_the_layer's_initial_state_shifts_along_z_in_PBEsol_eV_per_nm": -0.17, "part of the line that is screening by the other layers, in the continuum model, eV": -0.19}], "the_same_atoms_in_the_clean_stack": [{"atom": "Si189", "place": "1.7 Å into the amorphous SiO₂ from interface 1", "bonds_angstrom": {"O210": 1.582, "O197": 1.639, "O216": 1.642, "O205": 1.664}, "iao_charge": 1.8, "Si 2p shift, eV": {"HSE06": 2.01, "r²SCAN": 2.08, "PBEsol": 1.9}, "parts_of_PBEsol's_shift_eV": {"initial_state": 0.75, "final_state": 1.15}}, {"atom": "Si184", "place": "4.7 Å into the amorphous SiO₂ from interface 1", "bonds_angstrom": {"O220": 1.595, "O203": 1.604, "O212": 1.611, "O210": 1.611}, "iao_charge": 1.86, "Si 2p shift, eV": {"HSE06": 2.38, "r²SCAN": 2.46, "PBEsol": 2.3}, "parts_of_PBEsol's_shift_eV": {"initial_state": 0.7, "final_state": 1.6}}, {"atom": "O205", "place": "0.7 Å into the amorphous SiO₂ from interface 1", "bonds_angstrom": {"C148": 1.469, "Si189": 1.664}, "bond_angles_degrees": [117], "iao_charge": -0.66, "O 1s shift, eV": {"HSE06": -0.64, "r²SCAN": -0.68, "PBEsol": -0.63}, "parts_of_PBEsol's_shift_eV": {"initial_state": 0.45, "final_state": -1.08}}], "with_the_defect": [{"charge": "0", "net_spin_moment_mu_B": 0, "Fermi levels at which our DFT code's HSE06 has it lowest of the charges that stayed at the defect, in eV over the valence edge of 4H-SiC where that layer comes nearest, in a gap of 3.13 eV": [0.0, 3.13], "place": "3.1 Å into the amorphous SiO₂ from interface 1", "new_bonds_angstrom": {"Si184–Si189": 2.39}, "atoms_with_a_hole": [{"atom": "Si189", "which": "1.5 Å from the defect's centre", "place": "1.9 Å into the amorphous SiO₂ from interface 1", "bonds_angstrom": {"O216": 1.659, "O197": 1.66, "O205": 1.697, "Si184": 2.39}, "iao_charge": 1.29, "Si 2p shift, eV": {"HSE06": 1.4, "r²SCAN": 1.4, "PBEsol": 1.33}, "parts_of_PBEsol's_shift_eV": {"initial_state": 0.6, "final_state": 0.73}, "change_eV": {"HSE06": -0.61, "r²SCAN": -0.67, "PBEsol": -0.57}, "parts_of_PBEsol's_change_eV": {"initial_state": -0.15, "final_state": -0.42}, "size_check_eV": 0.0}, {"atom": "Si184", "which": "1.1 Å from the defect's centre", "place": "4.2 Å into the amorphous SiO₂ from interface 1", "bonds_angstrom": {"O220": 1.59, "O203": 1.619, "O212": 1.629, "Si189": 2.39}, "iao_charge": 1.48, "Si 2p shift, eV": {"HSE06": 1.73, "r²SCAN": 1.75, "PBEsol": 1.69}, "parts_of_PBEsol's_shift_eV": {"initial_state": 0.61, "final_state": 1.08}, "change_eV": {"HSE06": -0.65, "r²SCAN": -0.7, "PBEsol": -0.61}, "parts_of_PBEsol's_change_eV": {"initial_state": -0.09, "final_state": -0.52}, "size_check_eV": 0.01}, {"atom": "O205", "which": "2.6 Å from the defect's centre", "place": "0.9 Å into the amorphous SiO₂ from interface 1", "bonds_angstrom": {"C148": 1.483, "Si189": 1.697}, "bond_angles_degrees": [119], "iao_charge": -0.65, "O 1s shift, eV": {"HSE06": -0.84, "r²SCAN": -0.89, "PBEsol": -0.83}, "parts_of_PBEsol's_shift_eV": {"initial_state": 0.44, "final_state": -1.27}, "change_eV": {"HSE06": -0.21, "r²SCAN": -0.21, "PBEsol": -0.2}, "parts_of_PBEsol's_change_eV": {"initial_state": -0.01, "final_state": -0.19}, "size_check_eV": 0.01}], "near_atoms_angstrom": {"Si184": [-0.27, 0.23, 1.07], "Si189": [-0.04, 0.77, -1.25], "O220": [0.14, -1.28, 1.32], "O203": [-1.79, 0.45, 1.56], "O212": [0.6, 1.17, 2.08], "O205": [1.27, 0.34, -2.24], "O197": [-1.25, 0.29, -2.28], "O216": [-0.1, 2.42, -1.09], "Si172": [0.18, -2.86, 1.48], "O231": [2.73, -0.16, 1.91], "Si171": [1.97, 0.89, 2.87], "O238": [-1.05, -3.43, 0.58], "C148": [1.02, -0.05, -3.65], "O207": [1.64, -3.33, 0.99], "Si183": [-2.72, 1.6, 2.22], "H161": [-1.22, -2.24, -2.95], "Si157": [-0.73, 0.64, -3.81]}, "PBEsol's initial-state changes of the near atoms' lines, with no hole, eV": {"Si184 2p": -0.09, "Si189 2p": -0.15, "O220 1s": 0.0, "O203 1s": -0.03, "O212 1s": 0.04, "O205 1s": -0.01, "O197 1s": -0.02, "O216 1s": -0.07, "Si172 2p": 0.04, "O231 1s": -0.08, "Si171 2p": 0.07, "O238 1s": -0.03, "C148 1s": 0.1, "O207 1s": -0.11, "Si183 2p": 0.05, "Si157 2p": 0.04}}], "agreement_of_the_functionals_on_the_changes": {"margin": 0.1, "all methods": {"on_each_atom's_sign": {"agree": 3, "disagree": 0}, "on_each_pair's_order": {"agree": 2, "disagree": 0, "too_close_to_tell": 1}}, "r²SCAN against HSE06": {"on_each_atom's_sign": {"agree": 3, "disagree": 0}, "on_each_pair's_order": {"agree": 2, "disagree": 0, "too_close_to_tell": 1}, "mean_difference": -0.0367, "mean_absolute_difference_as_percent_of_the_mean_size": 7.5, "mean_absolute_difference_in_changes_between_atoms_as_percent_of_their_mean_size": 13.6}, "PBEsol against HSE06": {"on_each_atom's_sign": {"agree": 3, "disagree": 0}, "on_each_pair's_order": {"agree": 2, "disagree": 0, "too_close_to_tell": 1}, "mean_difference": 0.03, "mean_absolute_difference_as_percent_of_the_mean_size": 6.1, "mean_absolute_difference_in_changes_between_atoms_as_percent_of_their_mean_size": 6.8}}, "median minutes for one hole on 32 CPUs, with each functional starting from the last one's orbitals": {"PBEsol": 2.6, "r²SCAN": 3.2, "HSE06": 14.5}, "run_times": ["single points of the ground state in VASP, in PBEsol, then r²SCAN, then HSE06, 2 runs (246 to 247 atoms): 1,082 to 1,201 s each on 32 vCPUs (AMD EPYC).", "single points with a core hole in VASP, in PBEsol, then r²SCAN, then HSE06, 13 runs (246 to 247 atoms): 949 to 1,797 s each on 32 vCPUs (AMD EPYC, Intel Xeon)."]}